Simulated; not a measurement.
{"formula": "Mg4Pt2Ag3", "space_group": "C2/m", "property": "electric field gradients and quadrupole couplings", "method": {"name": "r²SCAN", "program": "dft", "known_error": "These runs use's own PAW data, which differ from the ground state's."}, "notes": ["The gradients are for atoms at rest. Vzz is the tensor's principal value of largest size. A coupling is the size of eQVzz/h, for the isotope's tabulated quadrupole moment Q (Stone, IAEA, INDC(NDS)-0833, 2021). A site's number counts its element's sites in the structure's order.", "Spin–orbit coupling is left out, which can move the gradients at and beside Pt. In our tests it moved some heavy elements' by next to nothing, and Bi's in Bi₂Se₃ by over half.", "We haven't compared a gradient at Pt with measurement, so the known error doesn't cover it."], "caution": "Some of these results are doubtful; see the notes after them.", "values": {"sites": {"Mg1": {"Vzz_1e21_V_per_m2": 0.85, "asymmetry": 0.07, "isotope": "25Mg", "quadrupole_coupling_size_MHz": 4.09, "highest_NQR_line_MHz": 1.23}, "Mg2": {"Vzz_1e21_V_per_m2": 0.08, "asymmetry": 0.88, "isotope": "25Mg", "quadrupole_coupling_size_MHz": 0.406, "highest_NQR_line_MHz": 0.109}, "Pt": {"Vzz_1e21_V_per_m2": -7.28, "asymmetry": 0.13, "Vzz_axis": "along its bonds to Ag and Mg"}, "Ag1": {"Vzz_1e21_V_per_m2": 1.45, "asymmetry": 0.31}, "Ag2": {"Vzz_1e21_V_per_m2": -2.92, "asymmetry": 0.17}}}, "structure": {"cell": {"a": 7.897, "b": 4.461, "c": 8.578, "beta": 91.63}, "sites": [["Mg", "4i", 0.0023, 0, 0.3204], ["Mg", "4i", 0.3338, 0, 0.1099], ["Pt", "4i", 0.3317, 0, 0.7851], ["Ag", "2a", 0, 0, 0], ["Ag", "4i", 0.3337, 0, 0.444]], "relaxed_in": "r²SCAN", "starting_structure": "a calculated one from the Alexandria database"}, "ground_state": {"method": "r²SCAN", "program": "dft", "energy_above_hull_meV_per_atom": 48, "magnetic_order": "none"}, "notes_on_the_results": {"notes": ["By Löwdin's projections in the DFT code, Pt's d orbitals hold 9.48 electrons, and dxy + dx²−y² − (dxz + dyz)/2 − dz² is 0.00, with z along the axis of Vzz. These counts move charge from anions to cations, so they compare only between sites with like neighbours, and to about 0.03 electron. A positive imbalance makes Vzz more positive, but uneven p orbitals, which aren't counted, often outweigh it.", "The gradient at Pt is what is left of large parts that cancel.", "At Mg1, Mg2, Ag1 and Ag2, a coarser mesh of k-points may change the gradient by up to a quarter, or by 0.04 × 10²¹ V/m² where it is small.", "Where the asymmetry is near 1, Vzz's sign and axis say little."]}, "run_times": {"this_property": ["r²SCAN single point with electric field gradients (9 atoms, 2,592 k-points): 38 s on 16 vCPUs (Intel Xeon).", "r²SCAN single point with electric field gradients on a coarser k-mesh as a check (9 atoms, 1,296 k-points): 2.5 min on 4 vCPUs (Intel Xeon).", "r²SCAN single point (9 atoms, 605 k-points): 11 s on 16 vCPUs (AMD EPYC).", "Together these used 23 vCPU-minutes."]}}